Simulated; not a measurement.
{"formula": "Ca3P2S8", "space_group": "P-3m1", "property": "electric field gradients and quadrupole couplings", "method": {"name": "r²SCAN", "program": "dft", "known_error": "In our tests on 74 crystals, 83 quadrupole couplings of various elements lay typically 10% from the measured ones, and within 25% four times in five, though small ones can be far off."}, "notes": ["The gradients are for atoms at rest. Vzz is the tensor's principal value of largest size. A coupling is the size of eQVzz/h, for the isotope's tabulated quadrupole moment Q (Stone, IAEA, INDC(NDS)-0833, 2021). A site's number counts its element's sites in the structure's order.", "The remaining notes are on the crystal's structure and ground state.", "The gap in r²SCAN is typically 20 to 30% too narrow, by our tests."], "values": {"sites": {"Ca1": {"Vzz_1e21_V_per_m2": -2.67, "asymmetry": 0.0, "isotope": "43Ca", "quadrupole_coupling_size_MHz": 2.63, "highest_NQR_line_MHz": 0.564}, "Ca2": {"Vzz_1e21_V_per_m2": -1.44, "asymmetry": 0.0, "isotope": "43Ca", "quadrupole_coupling_size_MHz": 1.42, "highest_NQR_line_MHz": 0.304}, "P": {"Vzz_1e21_V_per_m2": 0.023, "asymmetry": 0.0}, "S1": {"Vzz_1e21_V_per_m2": 17.6, "asymmetry": 0.0, "Vzz_axis": "along c (towards a neighbouring P)", "isotope": "33S", "quadrupole_coupling_size_MHz": 29.5, "highest_NQR_line_MHz": 14.7}, "S2": {"Vzz_1e21_V_per_m2": 16.7, "asymmetry": 0.18, "Vzz_axis": "towards a neighbouring P", "isotope": "33S", "quadrupole_coupling_size_MHz": 28.1, "highest_NQR_line_MHz": 14.1}}}, "structure": {"cell": {"a": 6.496, "c": 7.945}, "sites": [["Ca", "1a", 0, 0, 0], ["Ca", "2d", "1/3", "2/3", 0.3892], ["P", "2d", "1/3", "2/3", 0.7971], ["S", "2d", "1/3", "2/3", 0.0472], ["S", "6i", 0.1672, 0.8328, 0.6949]], "relaxed_in": "r²SCAN", "starting_structure": "a guess, made by putting other elements into another crystal's structure, and relaxing or resizing it with learned potentials"}, "ground_state": {"method": "r²SCAN", "program": "dft", "energy_above_hull_meV_per_atom": 125, "magnetic_order": "none"}, "notes_on_the_results": {"notes": ["By Löwdin's projections, S1's p orbital along the axis of Vzz holds 1.23 electrons, and the two across it 1.77 each on average; S2's p orbital along the axis of Vzz holds 1.21 electrons, and the two across it 1.73 each on average. These counts move charge from anions to cations, so they compare only between sites with like neighbours, and to about 0.03 electron. In our tests such counts followed large changes of a gradient, but not always those of about 10%."]}, "run_times": {"this_property": ["r²SCAN single point with electric field gradients (13 atoms, 144 k-points): 12 s on 4 vCPUs (AMD EPYC).", "r²SCAN single point (13 atoms, 144 k-points): 16 s on 4 vCPUs (AMD EPYC).", "Together these used 1.9 vCPU-minutes."]}}